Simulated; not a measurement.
{"formula": "Ti2PdCu", "space_group": "Pmmm", "property": "relaxed structure and formation energy", "method": {"name": "r²SCAN", "program": "dft", "known_error": "On alloys and other crystals with few anions or none in our tests, it missed measured formation enthalpies by 0.05 eV per atom and volumes by 1.5% on average. Its competing phases and elements may have used any of our builds. Put on one zero, their energies agreed within 0.13 meV per atom in nine of ten, but about one magnetic run in fifty ended in another state."}, "notes": ["A learned potential took the relaxation's first steps, and DFT finished it. No distortion of lower symmetry was looked for, except any that an order of spins or orbitals brings, so the crystal may be unstable against one.", "The hull is built from a list of measured and predicted phases of these elements, in the same method. Most of those were relaxed by a learned potential and then loosely by DFT, which in a few left the potential's cell as it was.", "In our tests the cohesive energies of 22 transition metals missed by 0.4 eV per atom on average, and a compound carries its elements' errors in proportion.", "The states at the Fermi level are averaged over about 0.1 eV.", "The formation energy is relative to ω-Ti (lower in r²SCAN than its usual form), fcc Pd (ferromagnetic in r²SCAN, unlike the real metal; the moments lower that metal by about 10 meV per Pd atom) and fcc Cu.", "Our list of phases has no other structure of this formula, so none was compared.", "r²SCAN can give a metal moments that are too large, or that the real one lacks, and can choose the wrong order."], "structure": {"cell": {"a": 2.804, "b": 3.839, "c": 5.497}, "sites": [["Ti", "2q", 0, 0, 0.2608], ["Pd", "1f", 0.5, 0.5, 0], ["Cu", "1h", 0.5, 0.5, 0.5]], "relaxed_in": "r²SCAN", "before_relaxation": {"source": "a calculated one from the Alexandria database", "space_group": "Pmmm", "cell": {"a": 2.807, "b": 3.882, "c": 5.508}, "sites": [["Ti", "2q", 0, 0, 0.2563], ["Pd", "1f", 0.5, 0.5, 0], ["Cu", "1h", 0.5, 0.5, 0.5]]}}, "values": {"formation_energy_eV_per_atom": -0.311, "energy_above_hull_meV_per_atom": 65, "cohesive_energy_eV_per_atom": 4.65, "band_gap_eV": 0.0, "states_at_fermi_level_per_eV_per_atom": 0.7, "unenhanced_sommerfeld_coefficient_mJ_per_K2_per_mol_of_atoms": 1.65, "density_g_per_cm3": 7.46, "volume_Å3_per_atom": 14.79, "magnetic_order": "antiferromagnetic", "kind_of_order_is_decided_in_this_method": true, "net_moment_μB_per_formula_unit": 0.0, "dimensions_of_bonding": 3, "is_polar": false, "nearest_neighbours_Å": {"Ti–Ti": 2.63, "Ti–Cu": 2.72, "Pd–Cu": 2.75}, "neighbours": {"Ti": "4 Ti (1 at 2.63, 2 at 2.80 and 1 at 2.87 Å), 4 Cu at 2.72 Å and 4 Pd at 2.78 Å [cuboctahedron]", "Pd": "2 Cu at 2.75 Å, 8 Ti at 2.78 Å and 2 Pd at 2.80 Å [cuboctahedron]", "Cu": "8 Ti at 2.72 Å, 2 Pd at 2.75 Å and 2 Cu at 2.80 Å [cuboctahedron]"}, "lowest_mixture_of_other_formulas": [{"formula": "Ti2Pd", "space_group": "I4/mmm", "share_of_atoms": 0.375, "formation_energy_eV_per_atom": -0.453, "structure_is_from": "the Materials Project"}, {"formula": "TiPdCu", "space_group": "Pnma", "share_of_atoms": 0.375, "formation_energy_eV_per_atom": -0.456, "structure_is_by_analogy": true}, {"formula": "TiCu", "space_group": "P4/nmm", "share_of_atoms": 0.25, "formation_energy_eV_per_atom": -0.143, "structure_is_from": "the Materials Project"}], "energy_above_that_mixture_meV_per_atom": 65}, "run_times": {"relaxation_and_ground_state": ["The learned potential PET-MAD, first guess at the structure, which DFT may not use (4 atoms): 18 s on 4 vCPUs (AMD EPYC).", "r²SCAN single point, 22 runs: from 9 s (4 atoms, 144 k-points, spin-polarised) to 44 s (8 atoms, 396 k-points, spin-polarised, light settings) on 4 vCPUs (Intel Xeon), summing to 9.0 min.", "r²SCAN single point, 4 runs (spin-polarised): from 21 s (16 atoms, 200 k-points, light settings) to 44 s (8 atoms, 1,728 k-points) on 16 vCPUs (Intel Xeon), summing to 2.0 min.", "r²SCAN relaxation, 7 runs (spin-polarised): from 13 s (8 atoms, 360 k-points, 6 steps) to 63 s (8 atoms, 1,728 k-points, 5 steps) on 16 vCPUs (Intel Xeon), summing to 3.8 min.", "r²SCAN single point, 2 runs (8 atoms, spin-polarised, light settings): 54 s (350 k-points) and 76 s (392 k-points) on 4 vCPUs (Intel Xeon).", "r²SCAN single point with band energies (8 atoms, 1,728 k-points, bands at 311 k-points, spin-polarised): 55 s on 16 vCPUs (Intel Xeon).", "Together these used 2.6 vCPU-hours."]}}